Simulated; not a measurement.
{"formula": "C32H30Cl4N4O4", "space_group": "P-1", "property": "spin–orbit splittings at the band edges", "method": {"name": "r²SCAN with spin–orbit coupling", "program": "dft", "known_error": "In our tests on 11 semiconductors with no atom heavier than tellurium, r²SCAN's split-off energies were typically 5% under the measured ones (in Carrier and Wei, arXiv:cond-mat/0403409), while its gaps are usually too narrow, and its spin splittings have had only one test against measurement (Sakano et al., arXiv:1205.3005)."}, "notes": ["The bands, and so the gap, were made self-consistent with spin–orbit coupling, with no atom moved.", "The crystal has an inversion, which with time reversal keeps every level twofold, so no band's spins are split.", "Coordinates of k are in the reciprocal axes of the conventional cell.", "The remaining notes are on the crystal's structure and ground state.", "In a crystal of molecules, the gap in r²SCAN+rVV10 was typically 35 to 45% narrower than by G₀W₀ in our tests."], "structure": {"cell": {"a": 7.347, "b": 7.867, "c": 14.016, "alpha": 103.89, "beta": 100.71, "gamma": 91.28}, "sites": [["C", "2i", 0.0313, 0.2486, 0.4212], ["C", "2i", 0.0355, 0.7439, 0.388], ["C", "2i", 0.0767, 0.7426, 0.2867], ["C", "2i", 0.1314, 0.2029, 0.585], ["C", "2i", 0.1656, 0.1967, 0.4902], ["C", "2i", 0.1353, 0.6951, 0.5541], ["C", "2i", 0.1553, 0.6741, 0.0032], ["C", "2i", 0.1667, 0.6933, 0.4593], ["C", "2i", 0.2013, 0.8966, 0.8562], ["C", "2i", 0.2235, 0.965, 0.9663], ["C", "2i", 0.2821, 0.1195, 0.1252], ["C", "2i", 0.2791, 0.1317, 0.0268], ["C", "2i", 0.3277, 0.2588, 0.2206], ["C", "2i", 0.3322, 0.5809, 0.001], ["C", "2i", 0.3792, 0.4957, 0.9104], ["C", "2i", 0.4543, 0.5844, 0.0905], ["H", "2i", 0.057, 0.2436, 0.3471], ["H", "2i", 0.0604, 0.6342, 0.9309], ["H", "2i", 0.0913, 0.7915, 0.8266], ["H", "2i", 0.0859, 0.6468, 0.0609], ["H", "2i", 0.1819, 0.8984, 0.2143], ["H", "2i", 0.1679, 0.0017, 0.819], ["H", "2i", 0.2197, 0.352, 0.227], ["H", "2i", 0.2407, 0.6542, 0.6074], ["H", "2i", 0.2944, 0.1501, 0.4706], ["H", "2i", 0.2834, 0.4902, 0.8406], ["H", "2i", 0.3123, 0.246, 0.002], ["H", "2i", 0.3302, 0.8448, 0.8369], ["H", "2i", 0.346, 0.2018, 0.2852], ["H", "2i", 0.4182, 0.6495, 0.1613], ["H", "2i", 0.4552, 0.3363, 0.2244], ["O", "2i", 0.0415, 0.6124, 0.2167], ["O", "2i", 0.1535, 0.8926, 0.2848], ["N", "2i", 0.1938, 0.8634, 0.0279], ["N", "2i", 0.2313, 0.9549, 0.1249], ["Cl", "2i", 0.2997, 0.141, 0.6724], ["Cl", "2i", 0.3759, 0.6277, 0.4281]], "relaxed_in": "r²SCAN+rVV10", "starting_structure": "a measured one from the Crystallography Open Database"}, "values": {"r²SCAN_gap_without_the_coupling_eV": 3.98, "r²SCAN_gap_with_the_coupling_eV": 3.98, "valence_top_at": "zone-boundary point k = (0.5, −0.5, 0)", "conduction_bottom_at": "Γ", "valence_spin_splitting_meV": 0, "valence_spin_splitting_coefficient_α_eV_Å": 0, "conduction_spin_splitting_meV": 0, "conduction_spin_splitting_coefficient_α_eV_Å": 0}, "ground_state": {"method": "r²SCAN+rVV10", "program": "dft", "energy_above_hull_meV_per_atom": 269, "magnetic_order": "none"}, "notes_on_the_results": {"notes": ["Without the coupling, neither edge is a threefold level that lies clear of the other bands, so no split-off energy is given."]}, "run_times": {"this_property": ["r²SCAN single point, 2 runs (74 atoms): 9 s (18 k-points) and 35 s (60 k-points) on 16 vCPUs.", "r²SCAN single point with band energies, 2 runs (74 atoms, 18 k-points): 36 s (bands at 36 k-points) and 68 s (bands at 95 k-points) on 16 vCPUs (Intel Xeon).", "r²SCAN+SOC single point with band energies (74 atoms, 18 k-points, with a search for the band edges over many further k-points): 40 s on 16 vCPUs (Intel Xeon).", "Together these used 50 vCPU-minutes."]}}